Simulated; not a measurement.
{"formula": "Nb3Fe3N", "space_group": "Fd-3m", "property": "surface energy and work function", "of": {"face": "(1 1 1)", "terminations": ["3 Fe, with 3 Nb at 0.13 Å beneath it as cut", "3 Nb, with FeN3 at 0.43 Å beneath it as cut"]}, "method": {"name": "r²SCAN on a slab", "program": "dft", "known_error": "In our r²SCAN tests on four faces of Fe and Ni, work functions were 0.25 to 1.0 eV too low, and Fe's mean surface energy matched measurement; other magnets' are untested."}, "notes": ["The slab was started in the crystal's magnetic order, and no other was tried at the face.", "The surface stress is rough: in our test on one face of a metal, it went from 0.8 to 1.9 N/m with the mesh and the thickness.", "The moments are sizes, for each element's outermost atoms, however deep those lie. Each is within a sphere whose radius is about 0.4 of its atom's shortest bond, so a change in that bond at the face changes the value by that alone.", "The cut breaks 26.5 Nb–Fe (2.76 to 2.93 Å), 21.2 Nb–Nb (3.02 to 3.08 Å), 5.3 Fe–Fe (2.45 Å) and 5.3 Nb–N (2.16 Å) bonds per nm², for the two new faces together.", "The slab's two sides differ, so its energy and stress are their means, and any pair of numbers is in the order of the terminations.", "The slab is bare and stoichiometric. A learned potential (PET-OMat) chose its cut and starting positions, from which r²SCAN relaxed it, with its middle held. A reconstruction may have been missed, and no other thickness was tried.", "The remaining notes are on the crystal's structure and ground state.", "r²SCAN can give a metal moments that are too large, or that the real one lacks, and can choose the wrong order."], "structure": {"origin_choice": 2, "cell": {"a": 11.442}, "sites": [["Nb", "48f", 0.4348, 0.125, 0.125], ["Fe", "16c", 0, 0, 0], ["Fe", "32e", 0.2048, 0.2048, 0.2048], ["N", "16d", 0.5, 0.5, 0.5]], "relaxed_in": "r²SCAN", "starting_structure": "a calculated one from the Materials Project", "slab": {"atoms": 56, "thickness_A": 13.2, "surface_cell": {"a": 8.09, "b": 8.09, "gamma": 120.0}}}, "values": {"mean_surface_energy_J_per_m2": 2.39, "work_function_eV": [4.19, 3.76], "mean_tensile_surface_stress_averaged_over_directions_N_per_m": 2.5, "outer_atoms_move_out_from_slab_middle_A": [{"Fe": -0.01}, {"Nb": -0.24}], "moment_within_spheres_of_topmost_atoms_μB": [{"Fe": 3.02}, {"Fe": 3.11}], "their_moment_within_spheres_in_the_crystal_μB": [{"Fe": 2.74}, {"Fe": 2.64}]}, "ground_state": {"method": "r²SCAN", "program": "dft", "energy_above_hull_meV_per_atom": 0, "magnetic_order": "ferromagnetic"}, "run_times": {"this_property": ["The learned potential PET-OMat, first guess at the structure, which DFT may not use (28 atoms): 11 s on 4 vCPUs (Intel Xeon).", "The learned potential PET-OMat, screening and relaxations of candidate slabs, 3 runs (at most 96 atoms): from 68 s (1 face) to 2.1 min (4 faces) on 16 vCPUs (AMD EPYC), summing to 4.6 min.", "r²SCAN relaxation in a fixed cell, 6 runs (spin-polarised, cell with vacuum): from 2.3 min (56 atoms, 25 k-points, 7 steps) to 12 min (84 atoms, 20 k-points, 6 steps) on 16 vCPUs (AMD EPYC), summing to 30 min.", "r²SCAN single point, 3 runs (spin-polarised): from 13 min (28 atoms, 588 k-points) to 33 min (28 atoms, 490 k-points) on 4 vCPUs, summing to 75 min.", "r²SCAN single point, 6 runs (spin-polarised): from 2.3 min (56 atoms, 49 k-points, cell with vacuum) to 8.7 min (84 atoms, 35 k-points, cell with vacuum) on 16 vCPUs (AMD EPYC), summing to 27 min.", "Together these used 21 vCPU-hours.", "These runs were for 6 cuts of its faces together."]}}